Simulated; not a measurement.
{"fragment": "C2", "formula": "C2", "face": "tetragonal MoSi₂(112)", "about": "Part of a network of reactions for the thermal atomic layer deposition of MoSi2 on itself. The slab was cut from the crystal at rev-vdW-DF2's lattice (a = 3.215, c = 7.867 Å), and is 8.3 Å thick, with its lowest 57% of atoms held and Si outermost. In rev-vdW-DF2 it had the lowest surface energy of 19 endings of 9 low-index faces that aren't polar, each in its smallest cell, at chemical potentials midway between those of the film's equilibria with its two neighbouring solids. In rev-vdW-DF2's tests of this slab with Cl, CO and an adatom, a finer k-mesh than the energies' moved an energy of adsorption by up to 0.02 eV (1.8%), a wider cell (where the site was the same) by 0.03 eV (2.3%), and more held layers by 0.09 eV (7.4%), where the percentages are of those energies' mean size. Its outer atoms shift off their symmetric places, in patterns that lie within 0.02 eV a cell of one another. The film is taken to be this form of the crystal, though it may grow in another, or be amorphous.", "method": "Plane-wave PAW DFT. rev-vdW-DF2 made the structures and vibrations, from starts that learned potentials proposed, and r²SCAN+rVV10, optB88-vdW and RPBE are single points on those structures. optB88-vdW is close kin to rev-vdW-DF2, so their agreement shows little, and RPBE has no dispersion, so it binds large fragments too weakly. A star marks what is adsorbed. Each fragment is alone in its cell on a clean face, where a film that grows is crowded and rough. Energies are electronic, with no zero-point energy unless they say so. The slab is Mo24Si60, with its lowest 48 atoms held, in a cell of 1.24 nm² by 22.5 Å, with a dipole correction. Its k-mesh is 2×2 shifted for structures and 3×3 for energies, which are extrapolated from a Gaussian smearing of 0.2 eV. Each energy had a search for lower electronic states. rev-vdW-DF2's also tested for a magnet, and the other methods have spin only where it found one. Free molecules and solids were relaxed in rev-vdW-DF2 too, in cells and meshes of their own, and each method has one cutoff for them and the slab. Atoms count as bonded within 1.22 times the sum of their covalent radii plus 0.1 Å, and hollows of different stacking aren't told apart. Wavenumbers are with the slab held still, so by the reduced mass the stretch of a bond to one of its atoms is too low, by up to about half where that atom is much the lighter.", "search": "The learned potential PET-MAD relaxed 40 starts, which were made by docking it at random sites. It then tried 16 changes to the lowest. Another learned potential relaxed 48 more starts. DFT relaxed 5 of the proposed structures.", "known_errors": ["Against 9 binding energies of H, O and small molecules on Ru, Rh and Ir, derived from measurements, the mean absolute error was 0.33 eV (29% of the mean size) in rev-vdW-DF2, 0.49 (43%) in r²SCAN+rVV10, 0.33 (29%) in optB88-vdW and 0.29 (25%) in RPBE. In rev-vdW-DF2, all of them were too strong. RPBE's error is mostly that of NH₃ and two alkanes, which it binds too weakly or not at all. In rev-vdW-DF2, 7 differences between them of over 0.2 eV (0.61 on average) were 25% off, and 100% had the right sign. So rev-vdW-DF2 missed our pass mark (0.2 eV and 25%, with differences under 50% off and 85% right in sign). Trends between faces are barely tested. No measured case had a halogen, a precursor or a large ligand, or was on Mo or a compound.", "No measured case had B, Si, P, a bare cluster or a C–C scission, and the error in an energy of formation grows with each atom.", "A random 75 early fragments were searched again, about three times as hard and from another seed. In rev-vdW-DF2 that found a state over 0.1 eV lower (3% of a mean formation energy) in 6 of them, by at most 0.8 eV. The larger ones among them had had about 50 to 65 starts on PET-MAD, where later ones have 112."], "formation_energy_eV": {"reaction": "2 CH4(g) → C2* + 4 H2(g)", "rev-vdW-DF2": 4.04, "r²SCAN+rVV10": 4.45, "optB88-vdW": 4.0, "RPBE": 4.6, "range": "0.60 eV, 14% of their mean size (0.45 eV without RPBE)", "signs": "agree"}, "formation_energy_per_atom_eV": {"rev-vdW-DF2": 2.02, "r²SCAN+rVV10": 2.22, "optB88-vdW": 2.0, "RPBE": 2.3}, "in_rev-vdW-DF2": {"bonded": "C to 1 Mo and 2 Si; C to 1 Mo and 1 Si", "bonds_to_the_slab_Å": {"C1–Si(s)": [1.9, 1.96], "C1–Mo(s)": [2.27], "C2–Si(s)": [1.8], "C2–Mo(s)": [2.16]}, "own_bonds_Å": {"C1–C2": 1.38}, "bader_charge_e": -2.35, "bader_charges_e": {"C1": -1.29, "C2": -1.06}, "work_function_eV": {"clean": 4.58, "with_it": 4.63}, "d_band_centre_of_the_bonded_atoms_when_clean_eV": -0.28, "largest_move_of_a_slab_atom_Å": 0.58, "wavenumbers_cm-1": "253 393 477 523 597 1274", "poses_and_their_eV_above_it_on_the_structures_mesh": [["C to 1 Mo and 2 Si; C to 1 Mo and 1 Si", 0.0], ["C to 1 Mo and 1 Si (×2)", 0.25], ["C to 1 Mo and 1 Si (×2)", 0.26], ["C to 2 Si (×2)", 0.75], ["C to 1 Mo and 3 Si; C to 2 Mo and 2 Si", 0.83]], "structure_Å": "C1 0.00 0.00 0.66; C2 -0.66 -1.20 0.78; Mo(s) 0.16 -1.27 -1.21; Si(s) -0.81 1.42 -0.31; Si(s) 1.89 0.21 0.18; Si(s) -1.68 -2.51 0.07"}, "run_times": ["a search for a fragment's poses with the learned potential PET-MAD (86 atoms): 227 s on 16 vCPUs (AMD EPYC).", "relaxations with a learned potential, and not DFT (86 atoms): 6 s on one shared H100.", "rev-vdW-DF2 relaxation of a slab, 6 runs (84 to 86 atoms): 23 to 77 s each on 16 vCPUs (AMD EPYC).", "rev-vdW-DF2 single point on a slab, with a search for lower electronic states, 3 runs (84 to 86 atoms): 14 to 256 s each on 16 vCPUs (AMD EPYC).", "r²SCAN+rVV10 single point on a slab, with a search for lower electronic states, 2 runs (84 to 86 atoms): 67 to 131 s each on 16 vCPUs (AMD EPYC).", "optB88-vdW single point on a slab, with a search for lower electronic states, 2 runs (84 to 86 atoms): 36 to 46 s each on 16 vCPUs (AMD EPYC).", "RPBE single point on a slab, with a search for lower electronic states, 2 runs (84 to 86 atoms): 15 to 36 s each on 16 vCPUs (AMD EPYC).", "rev-vdW-DF2 force constants of an adsorbate by finite differences in the DFT code (86 atoms): 172 s on 16 vCPUs (AMD EPYC)."]}